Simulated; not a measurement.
{"formula": "ZnIn2Te2Se2", "space_group": "C2", "property": "electronic permittivity and Born charges", "method": {"name": "HSE06 perturbation theory, with the ions held, on the structure from r²SCAN+rVV10", "program": "dft", "known_error": "In our tests of HSE06 on 19 crystals without moments, the electronic permittivity was typically 2% from the measured one, and at worst 35% too low."}, "notes": ["The indices and the reflectance, at normal incidence, hold well below the gap and above the vibrations, and the polarisability is by Clausius and Mossotti's relation. A single permittivity is a mean over directions, and the single index and the reflectance follow from the mean electronic permittivity. The principal indices are listed lowest first, and the birefringence is their spread.", "Tensors have x along a and y in the plane of a and b, and a Born tensor is that of the atom at its site's listed position, with a row for each direction of the field. An element's sites are numbered in the structure's order.", "The structure's stability wasn't tested in HSE06.", "The values leave out spin–orbit coupling.", "The remaining notes are on the crystal's structure and ground state.", "Without spin–orbit coupling, a narrow gap in r²SCAN+rVV10 of a compound of Sb, Te, Hg or Tl can be too wide as well as too narrow.", "With spin–orbit coupling a gap in r²SCAN+rVV10 is usually too narrow, so it needn't be nearer the real one than the gap without."], "caution": "Some of these results are doubtful; see the notes after them.", "structure": {"cell": {"a": 8.342, "b": 11.852, "c": 5.961, "beta": 134.11}, "sites": [["Zn", "2a", 0, 0, 0], ["In", "2a", 0, 0.4974, 0], ["In", "2b", 0, 0.235, 0.5], ["Te", "4c", 0.2069, 0.8595, 0.4769], ["Se", "4c", 0.2457, 0.623, 0.9719]], "relaxed_in": "r²SCAN+rVV10", "starting_structure": "a calculated one from the Open Quantum Materials Database"}, "values": {"electronic_permittivity": 7.47, "refractive_index": 2.73, "principal_refractive_indices": [2.69, 2.698, 2.811], "birefringence": 0.121, "reflectance_below_the_gap": 0.216, "electronic_polarisability_Å3_per_formula_unit": 34.5, "electronic_permittivity_tensor": [[7.9, 0, 0.02], [0, 7.24, 0], [0.02, 0, 7.28]], "born_charges_e": [{"site": "Zn", "mean": 2.11, "tensor": [[2.21, 0, 0.38], [0, 1.94, 0], [-0.52, 0, 2.16]]}, {"site": "In1", "mean": 2.8, "tensor": [[2.85, 0, -0.48], [0, 2.67, 0], [0.71, 0, 2.9]]}, {"site": "In2", "mean": 2.77, "tensor": [[2.62, 0, 0.25], [0, 3.15, 0], [-0.21, 0, 2.55]]}, {"site": "Te", "mean": -1.7, "tensor": [[-1.22, 0.82, 0.02], [0.38, -1.71, -0.01], [0.08, -0.03, -2.16]]}, {"site": "Se", "mean": -2.14, "tensor": [[-2.62, 0.01, -0.1], [-0.05, -2.17, -0.64], [-0.07, -0.46, -1.65]]}]}, "ground_state": {"method": "r²SCAN+rVV10", "program": "dft", "energy_above_hull_meV_per_atom": 17, "magnetic_order": "none"}, "notes_on_the_results": {"notes": ["Those differ slightly, which adds to the error of any difference between the runs, and can by itself fail a check.", "The field's first k-mesh was too coarse, so HSE06's response is from a finer one.", "Where the gap without exact exchange is narrow or closed, as it is here, HSE06's electronic permittivity can be far off."]}, "run_times": {"this_property": ["HSE06 single point (7 atoms, 36 k-points): 41 s on 16 vCPUs (Intel Xeon).", "HSE06 DFPT permittivity and Born charges with their ground state (7 atoms, 36 k-points): 19 min on 16 vCPUs (Intel Xeon).", "r²SCAN DFPT permittivity and Born charges with their ground state (7 atoms, 36 k-points): 64 s on 16 vCPUs (Intel Xeon).", "r²SCAN DFPT permittivity and Born charges with their ground state (7 atoms, 128 k-points, further k-points of its own for the field's response): 60 s on 16 vCPUs (AMD EPYC).", "HSE06 DFPT permittivity and Born charges with their ground state (7 atoms, 147 k-points, further k-points of its own for the field's response): 19 min on 32 vCPUs (Intel Xeon).", "Together these used 16 vCPU-hours."]}}